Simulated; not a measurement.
{"series": "Wet etching by H₃PO₄, with 3 further water molecules: Ge–OH, with H or GeH₃ on the centre", "what_changes": "the number of GeH₃ groups on the centre", "about": "These values are gathered from the members' own records, and the series may have further members that aren't given here. A pair of members is compared in the methods that have both. The methods disagree on it if two put it in opposite orders, each by more than any stated margin, and it's otherwise too close to tell if one is within that margin. Signs are counted likewise. A percentage is null where the mean size is within the margin. Agreement between methods doesn't show that they're right.", "quantities": [{"quantity": "the free-energy barrier at 25 °C, in kJ/mol, as the largest rise from the separate reactants, their complex or an intermediate", "methods_and_checks": ["Each cluster is a free molecule, whose name gives the bond that breaks after a dash, or as atoms 1 and 2 of its SMILES, and one step's rate isn't a film's etch rate. The functionals' values are def2-TZVPD single points by PySCF 2.15.1, in SMD water unless another continuum is named, on B3LYP-D4's structures, which a learned potential proposed, and with B3LYP-D4's vibrations. Any CCSD(T) is Psi4 1.11's DLPNO, with MP2's correction to the basis limit and ωB97M-V's solvation. The separate reactants are the cluster alone, and the etchant with its waters, each at 1 mol/L but for water, which is pure. Every method's barrier is along the path whose top is the lowest found by ωB97M-V, though it may start from a minimum beside that path, and every method's highest free energy is on that same path, which needn't be the lowest by the other methods. These calculations missed their check against measurements. ωB97M-V's barriers are 13 kJ/mol (17%) off on average for molecules in water, and order 49 of 53 clearly different pairs rightly, but its differences are about as far off as the measured ones are large. Against films' etch rates it's 27 kJ/mol (30%) off for Si, Ge and their compounds, and 44 (54%) too low for metals' oxides. It orders only 24 of 35 clear pairs of films rightly, and wrongly makes nitride faster than silica in dilute HF, and Ge slower than Si in H₂O₂."], "members": [{"member": "GeH₃–OH", "note": "Associative. Its record lists a doubt.", "ωB97M-V": 54.1, "PBE0-D3(BJ)": 50.2, "r²SCAN-D4": 47.8, "LC-ωPBE-D3(BJ)": 53.5, "ωB97M-V in C-PCM": 62.8}, {"member": "GeH₂(GeH₃)–OH", "note": "Associative.", "ωB97M-V": 47.7, "PBE0-D3(BJ)": 46.3, "r²SCAN-D4": 43.9, "LC-ωPBE-D3(BJ)": 45.9, "ωB97M-V in C-PCM": 54.1}, {"member": "GeH(GeH₃)₂–OH", "note": "Associative. Its record lists a doubt.", "ωB97M-V": 50.0, "PBE0-D3(BJ)": 50.1, "r²SCAN-D4": 52.7, "LC-ωPBE-D3(BJ)": 47.8, "ωB97M-V in C-PCM": 72.0}, {"member": "Ge(GeH₃)₃–OH", "note": "Associative. Its record lists a doubt.", "ωB97M-V": 47.1, "PBE0-D3(BJ)": 50.2, "r²SCAN-D4": 52.0, "LC-ωPBE-D3(BJ)": 45.5, "ωB97M-V in C-PCM": 65.4}], "agreement": {"margin": 4.0, "all methods": {"on_each_member's_sign": {"agree": 4, "disagree": 0}, "on_each_pair's_order": {"agree": 0, "disagree": 2, "too_close_to_tell": 4}}, "PBE0-D3(BJ) against ωB97M-V": {"on_each_member's_sign": {"agree": 4, "disagree": 0}, "on_each_pair's_order": {"agree": 0, "disagree": 0, "too_close_to_tell": 6}, "mean_difference": -0.525, "mean_absolute_difference_as_percent_of_the_mean_size": 4.3, "mean_absolute_difference_in_changes_between_members_as_percent_of_their_mean_size": null}, "r²SCAN-D4 against ωB97M-V": {"on_each_member's_sign": {"agree": 4, "disagree": 0}, "on_each_pair's_order": {"agree": 0, "disagree": 2, "too_close_to_tell": 4}, "mean_difference": -0.625, "mean_absolute_difference_as_percent_of_the_mean_size": 8.9, "mean_absolute_difference_in_changes_between_members_as_percent_of_their_mean_size": null}, "LC-ωPBE-D3(BJ) against ωB97M-V": {"on_each_member's_sign": {"agree": 4, "disagree": 0}, "on_each_pair's_order": {"agree": 3, "disagree": 0, "too_close_to_tell": 3}, "mean_difference": -1.55, "mean_absolute_difference_as_percent_of_the_mean_size": 3.1, "mean_absolute_difference_in_changes_between_members_as_percent_of_their_mean_size": null}, "ωB97M-V in C-PCM against ωB97M-V": {"on_each_member's_sign": {"agree": 4, "disagree": 0}, "on_each_pair's_order": {"agree": 1, "disagree": 1, "too_close_to_tell": 4}, "mean_difference": 13.8, "mean_absolute_difference_as_percent_of_the_mean_size": 27.9, "mean_absolute_difference_in_changes_between_members_as_percent_of_their_mean_size": null}}}, {"quantity": "the path's highest free energy above the separate reactants at 25 °C, in kJ/mol", "methods_and_checks": ["Each cluster is a free molecule, whose name gives the bond that breaks after a dash, or as atoms 1 and 2 of its SMILES, and one step's rate isn't a film's etch rate. The functionals' values are def2-TZVPD single points by PySCF 2.15.1, in SMD water unless another continuum is named, on B3LYP-D4's structures, which a learned potential proposed, and with B3LYP-D4's vibrations. Any CCSD(T) is Psi4 1.11's DLPNO, with MP2's correction to the basis limit and ωB97M-V's solvation. The separate reactants are the cluster alone, and the etchant with its waters, each at 1 mol/L but for water, which is pure. Every method's barrier is along the path whose top is the lowest found by ωB97M-V, though it may start from a minimum beside that path, and every method's highest free energy is on that same path, which needn't be the lowest by the other methods. These calculations missed their check against measurements. ωB97M-V's barriers are 13 kJ/mol (17%) off on average for molecules in water, and order 49 of 53 clearly different pairs rightly, but its differences are about as far off as the measured ones are large. Against films' etch rates it's 27 kJ/mol (30%) off for Si, Ge and their compounds, and 44 (54%) too low for metals' oxides. It orders only 24 of 35 clear pairs of films rightly, and wrongly makes nitride faster than silica in dilute HF, and Ge slower than Si in H₂O₂."], "members": [{"member": "GeH₃–OH", "ωB97M-V": 54.1, "PBE0-D3(BJ)": 50.2, "r²SCAN-D4": 47.8, "LC-ωPBE-D3(BJ)": 53.5, "ωB97M-V in C-PCM": 62.8}, {"member": "GeH₂(GeH₃)–OH", "ωB97M-V": 47.7, "PBE0-D3(BJ)": 46.3, "r²SCAN-D4": 43.9, "LC-ωPBE-D3(BJ)": 45.9, "ωB97M-V in C-PCM": 54.1}, {"member": "GeH(GeH₃)₂–OH", "ωB97M-V": 50.0, "PBE0-D3(BJ)": 50.1, "r²SCAN-D4": 52.7, "LC-ωPBE-D3(BJ)": 47.8, "ωB97M-V in C-PCM": 72.0}, {"member": "Ge(GeH₃)₃–OH", "ωB97M-V": 47.1, "PBE0-D3(BJ)": 50.2, "r²SCAN-D4": 52.0, "LC-ωPBE-D3(BJ)": 45.5, "ωB97M-V in C-PCM": 65.4}], "agreement": {"margin": 4.0, "all methods": {"on_each_member's_sign": {"agree": 4, "disagree": 0}, "on_each_pair's_order": {"agree": 0, "disagree": 2, "too_close_to_tell": 4}}, "PBE0-D3(BJ) against ωB97M-V": {"on_each_member's_sign": {"agree": 4, "disagree": 0}, "on_each_pair's_order": {"agree": 0, "disagree": 0, "too_close_to_tell": 6}, "mean_difference": -0.525, "mean_absolute_difference_as_percent_of_the_mean_size": 4.3, "mean_absolute_difference_in_changes_between_members_as_percent_of_their_mean_size": null}, "r²SCAN-D4 against ωB97M-V": {"on_each_member's_sign": {"agree": 4, "disagree": 0}, "on_each_pair's_order": {"agree": 0, "disagree": 2, "too_close_to_tell": 4}, "mean_difference": -0.625, "mean_absolute_difference_as_percent_of_the_mean_size": 8.9, "mean_absolute_difference_in_changes_between_members_as_percent_of_their_mean_size": null}, "LC-ωPBE-D3(BJ) against ωB97M-V": {"on_each_member's_sign": {"agree": 4, "disagree": 0}, "on_each_pair's_order": {"agree": 3, "disagree": 0, "too_close_to_tell": 3}, "mean_difference": -1.55, "mean_absolute_difference_as_percent_of_the_mean_size": 3.1, "mean_absolute_difference_in_changes_between_members_as_percent_of_their_mean_size": null}, "ωB97M-V in C-PCM against ωB97M-V": {"on_each_member's_sign": {"agree": 4, "disagree": 0}, "on_each_pair's_order": {"agree": 1, "disagree": 1, "too_close_to_tell": 4}, "mean_difference": 13.8, "mean_absolute_difference_as_percent_of_the_mean_size": 27.9, "mean_absolute_difference_in_changes_between_members_as_percent_of_their_mean_size": null}}}, {"quantity": "the free energy of the whole reaction with the neutral reagent, between separate molecules with no explicit water at 25 °C, in kJ/mol", "methods_and_checks": ["Each cluster is a free molecule, whose name gives the bond that breaks after a dash, or as atoms 1 and 2 of its SMILES, and one step's rate isn't a film's etch rate. The functionals' values are def2-TZVPD single points by PySCF 2.15.1, in SMD water unless another continuum is named, on B3LYP-D4's structures, which a learned potential proposed, and with B3LYP-D4's vibrations. Any CCSD(T) is Psi4 1.11's DLPNO, with MP2's correction to the basis limit and ωB97M-V's solvation. The separate reactants are the cluster alone, and the etchant with its waters, each at 1 mol/L but for water, which is pure.", "Against eight measured equilibria, ωB97M-V's net reactions are 28 kJ/mol (109%) too favourable for the four in which HF replaces a borate's OH, and 6 (47%) off on average for the rest."], "members": [{"member": "GeH₃–OH", "ωB97M-V": -12.5, "PBE0-D3(BJ)": -11.2, "r²SCAN-D4": -8.9, "LC-ωPBE-D3(BJ)": -13.6, "CCSD(T)": -13.2, "ωB97M-V in C-PCM": -8.3}, {"member": "GeH₂(GeH₃)–OH", "ωB97M-V": -15.7, "PBE0-D3(BJ)": -14.7, "r²SCAN-D4": -10.6, "LC-ωPBE-D3(BJ)": -17.9, "CCSD(T)": -15.8, "ωB97M-V in C-PCM": -4.5}, {"member": "GeH(GeH₃)₂–OH", "ωB97M-V": -14.9, "PBE0-D3(BJ)": -13.5, "r²SCAN-D4": -8.7, "LC-ωPBE-D3(BJ)": -17.8, "CCSD(T)": -14.2, "ωB97M-V in C-PCM": -3.6}, {"member": "Ge(GeH₃)₃–OH", "ωB97M-V": -17.3, "PBE0-D3(BJ)": -16.4, "r²SCAN-D4": -11.1, "LC-ωPBE-D3(BJ)": -20.5, "ωB97M-V in C-PCM": -5.3}], "agreement": {"margin": 4.0, "all methods": {"on_each_member's_sign": {"agree": 3, "disagree": 0, "too_close_to_tell": 1}, "on_each_pair's_order": {"agree": 0, "disagree": 1, "too_close_to_tell": 5}}, "PBE0-D3(BJ) against ωB97M-V": {"on_each_member's_sign": {"agree": 4, "disagree": 0}, "on_each_pair's_order": {"agree": 1, "disagree": 0, "too_close_to_tell": 5}, "mean_difference": 1.15, "mean_absolute_difference_as_percent_of_the_mean_size": 7.6, "mean_absolute_difference_in_changes_between_members_as_percent_of_their_mean_size": null}, "r²SCAN-D4 against ωB97M-V": {"on_each_member's_sign": {"agree": 4, "disagree": 0}, "on_each_pair's_order": {"agree": 0, "disagree": 0, "too_close_to_tell": 6}, "mean_difference": 5.28, "mean_absolute_difference_as_percent_of_the_mean_size": 34.9, "mean_absolute_difference_in_changes_between_members_as_percent_of_their_mean_size": null}, "LC-ωPBE-D3(BJ) against ωB97M-V": {"on_each_member's_sign": {"agree": 4, "disagree": 0}, "on_each_pair's_order": {"agree": 1, "disagree": 0, "too_close_to_tell": 5}, "mean_difference": -2.35, "mean_absolute_difference_as_percent_of_the_mean_size": 15.6, "mean_absolute_difference_in_changes_between_members_as_percent_of_their_mean_size": null}, "ωB97M-V in C-PCM against ωB97M-V": {"on_each_member's_sign": {"agree": 3, "disagree": 0, "too_close_to_tell": 1}, "on_each_pair's_order": {"agree": 0, "disagree": 0, "too_close_to_tell": 6}, "mean_difference": 9.68, "mean_absolute_difference_as_percent_of_the_mean_size": 64.1, "mean_absolute_difference_in_changes_between_members_as_percent_of_their_mean_size": null}, "CCSD(T) against ωB97M-V": {"on_each_member's_sign": {"agree": 3, "disagree": 0}, "on_each_pair's_order": {"agree": 0, "disagree": 0, "too_close_to_tell": 3}, "mean_difference": -0.0333, "mean_absolute_difference_as_percent_of_the_mean_size": 3.5, "mean_absolute_difference_in_changes_between_members_as_percent_of_their_mean_size": null}}}]}